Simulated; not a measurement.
{"formula": "K3Ta2AsSe11", "space_group": "Cc", "property": "relaxed structure and ground state", "method": {"name": "r²SCAN-L", "program": "VASP 6.6.1", "in_general": "The crystal is relaxed with density functional theory in VASP, a plane-wave PAW code, using r²SCAN-L, a meta-GGA functional that takes the density's Laplacian in place of the orbitals' kinetic energy, with spin. DFT starts from a learned potential's guess (PET-MAD or PET-OMat) where that lies near the starting structure, and from the starting structure too where the guess goes far. A few collinear magnetic orders are tried wherever a moment survives, and the relaxation keeps the starting symmetry unless such an order lowers it. All this is at 0 K, for perfectly ordered crystals, without zero-point energy, spin–orbit coupling, a Hubbard U or long-range dispersion forces. VASP gives the energies, forces and stresses, and our own optimiser moves the atoms and the cell, with the stress corrected for the finite cutoff. With moments it converges badly in VASP at these settings. In our tests on 16 small magnets a tenth of its runs failed, and only four crystals had a result after four or more hours on 16 CPUs. Four elements that it doesn't take here converged in it to energies that seem too low by over 0.1 eV per atom, and a compound could do the same.", "caveats": ["In our tests this functional took one or more elements, which it isn't run on, to energies that seem too low by over 0.1 eV per atom. A compound could do the same."]}, "values": {"volume_Å3_per_atom": 28.71, "density_g_per_cm3": 4.84, "formation_energy_eV_per_atom": -0.819, "band_gap_eV": 1.35, "least_direct_gap_eV": 1.39, "magnetic_order": "none"}, "structure": {"cell": {"a": 15.074, "b": 13.131, "c": 10.025, "beta": 100.34}, "sites": [["K", "4a", 0, 0.0677, 0], ["K", "4a", 0.1184, 0.4142, 0.7567], ["K", "4a", 0.2431, 0.0722, 0.66], ["Ta", "4a", 0.1994, 0.2286, 0.2732], ["Ta", "4a", 0.3852, 0.2927, 0.0899], ["As", "4a", 0.4606, 0.151, 0.8179], ["Se", "4a", 0.0373, 0.1692, 0.6773], ["Se", "4a", 0.0893, 0.3078, 0.0719], ["Se", "4a", 0.1175, 0.3499, 0.424], ["Se", "4a", 0.1292, 0.0773, 0.3295], ["Se", "4a", 0.2067, 0.2008, 0.0149], ["Se", "4a", 0.3004, 0.4628, 0.0261], ["Se", "4a", 0.3075, 0.4048, 0.2514], ["Se", "4a", 0.3296, 0.2495, 0.4847], ["Se", "4a", 0.3684, 0.1584, 0.2969], ["Se", "4a", 0.3942, 0.3155, 0.8321], ["Se", "4a", 0.3986, 0.096, 0.0162]], "relaxed_in": "r²SCAN-L", "starting_structure": "a measured one from the Crystallography Open Database", "before_relaxation": {"space_group": "Cc", "cell": {"a": 14.924, "b": 12.938, "c": 9.943, "beta": 100.32}, "sites": [["K", "4a", 0, 0.0675, 0], ["K", "4a", 0.1196, 0.4193, 0.7515], ["K", "4a", 0.2468, 0.0768, 0.6657], ["Ta", "4a", 0.2014, 0.2274, 0.272], ["Ta", "4a", 0.3861, 0.2904, 0.0871], ["As", "4a", 0.4651, 0.1494, 0.818], ["Se", "4a", 0.0383, 0.1704, 0.6733], ["Se", "4a", 0.0902, 0.3098, 0.0718], ["Se", "4a", 0.1208, 0.3481, 0.4265], ["Se", "4a", 0.1297, 0.0765, 0.3289], ["Se", "4a", 0.2062, 0.2015, 0.0126], ["Se", "4a", 0.3006, 0.4625, 0.0241], ["Se", "4a", 0.3089, 0.4046, 0.2488], ["Se", "4a", 0.3337, 0.2471, 0.4821], ["Se", "4a", 0.3703, 0.1554, 0.2944], ["Se", "4a", 0.3952, 0.3136, 0.828], ["Se", "4a", 0.4006, 0.0925, 0.0125]]}}, "measured": ["Measured at an unlisted temperature: a = 14.924 Å, b = 12.938 Å, c = 9.943 Å and β = 100.32° (Do and Kanatzidis, Journal of Alloys and Compounds 381, 41, 2004; COD 1536479). The relaxed volume is 3.4% larger. In the measured cell, the relaxed fractional coordinates put every atom within 0.10 Å of its measured place."], "notes_on_the_results": {"notes": ["Relaxed K₃Ta₂AsSe₁₁: space group Cc, 34 atoms in the primitive cell, 28.71 Å³ per atom, 4.84 g/cm³", "Neighbours: K1 has 10 Se at 3.36 to 3.92 Å [1 more Se at 4.23 Å]. K2 has 10 Se at 3.44 to 4.08 Å and 1 As at 4.03 Å [2 more Se at 4.21 to 4.29 Å]. K3 has 10 Se at 3.28 to 4.12 Å and 1 As at 3.53 Å [2 more Se at 4.53 to 4.57 Å]. Ta1 has 7 Se at 2.37 to 2.86 Å [distorted TaSe₇ pentagonal bipyramid]. Ta2 has 7 Se at 2.36 to 2.92 Å [distorted TaSe₇ pentagonal bipyramid]. As has 3 Se (1 at 2.40, 1 at 2.41 and 1 at 2.45 Å) and 2 K at 3.53 and 4.03 Å. Se1 and Se4 have 1 Ta at 2.36 to 2.37 Å and 4 K at 3.28 to 3.63 Å. Se2 has 1 Se at 2.41 Å, 1 Ta at 2.59 Å (Se–Se–Ta 64°) and 3 K (1 at 3.45, 1 at 3.55 and 1 at 4.08 Å). Se3 has 1 As at 2.41 Å, 1 Ta at 2.65 Å (As–Se–Ta 105°) and 2 K at 3.44 and 3.52 Å. Se5 has 1 Se at 2.41 Å, 2 Ta at 2.64 and 2.92 Å and 4 K at 3.55 to 4.06 Å. Se6 and Se8 have 1 Se at 2.37 to 2.39 Å, 1 Ta at 2.60 to 2.63 Å (Se–Se–Ta 63 to 64°) and 2 K at 3.32 to 3.54 Å. Se7 and Se9 have 1 Se at 2.37 to 2.39 Å, 2 Ta at 2.62 to 2.86 Å and 2 K at 3.49 to 3.98 Å. Se10 has 1 As at 2.40 Å, 1 Ta at 2.63 Å (As–Se–Ta 93°) and 1 K at 3.92 Å. Se11 has 1 As at 2.45 Å, 1 Ta at 2.70 Å (As–Se–Ta 90°) and 3 K (1 at 3.70, 1 at 3.73 and 1 at 3.92 Å). The shortest Ta–Ta distance is 3.71 Å.", "Formation energy: −0.819 eV per atom, from bcc K (space group Im-3m), bcc Ta (space group Im-3m), grey As (space group R-3m) and trigonal Se (space group P3_121).", "Magnetism: no moments survive from a start with parallel spins.", "Band gap (r²SCAN-L): 1.35 eV, indirect, from a point near k = (0, 0.64, 0) to a point near k = (0.78, 0, −0.58). The least direct gap is 1.39 eV, at a point near k = (0.66, 0, 0.42). Here k is in the reciprocal axes of the conventional cell."]}, "run_times": {"this_calculation": ["The learned potential PET-MAD, first guess at the structure, which DFT may not use (34 atoms): 11 s on 4 vCPUs (Intel Xeon).", "VASP, r²SCAN-L single point, 2 runs (34 atoms): 9.2 min (9 k-points, spin-polarised, light settings) and 15 min (24 k-points) on 16 vCPUs (Intel Xeon).", "The learned potential PET-OMat, finite-difference Hessian to precondition DFT's relaxation (34 atoms): 14 s on 4 vCPUs (Intel Xeon).", "VASP, r²SCAN-L relaxation (34 atoms, 9 k-points, 4 steps): 32 min on 16 vCPUs (AMD EPYC).", "VASP, r²SCAN-L single point with band energies (34 atoms, 12 k-points, bands at 141 k-points): 67 min on 16 vCPUs (AMD EPYC).", "Together these used 33 vCPU-hours."]}}